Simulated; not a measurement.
{"formula": "C18H28FeN14O2Se2", "space_group": "P-1", "property": "dielectric response", "method": {"name": "r²SCAN perturbation theory for the field, and r²SCAN+rVV10 finite displacements for the vibrations, at 0 K", "program": "dft", "known_error": "In our tests against measurements, in r²SCAN, electronic permittivities under 5, in transition metals' compounds, were typically 10% off (4 crystals), but no tested crystal was molecular or hydrogen-bonded."}, "notes": ["Harmonic stretches of bonds to H lie several per cent above the real ones.", "The indices and the reflectance, at normal incidence, hold well below the gap and above the vibrations, and the polarisability is by Clausius and Mossotti's relation. A single permittivity is a mean over directions, and the single index and the reflectance follow from the mean electronic permittivity. The principal indices are listed lowest first, and the birefringence is their spread.", "Tensors have x along a and y in the plane of a and b, and a Born tensor is that of the atom at its site's listed position, with a row for each direction of the field. An element's sites are numbered in the structure's order.", "The listed frequencies are harmonic, at Γ and transverse, with each degenerate set given once. Stability away from Γ wasn't calculated.", "The remaining notes are on the crystal's structure and ground state.", "The gap in r²SCAN+rVV10 is typically 20 to 30% too narrow, by our tests."], "caution": "Some of these results are doubtful; see the notes after them.", "structure": {"cell": {"a": 7.381, "b": 9.149, "c": 10.219, "alpha": 114.76, "beta": 91.77, "gamma": 96.06}, "sites": [["Fe", "1a", 0, 0, 0], ["C", "2i", 0.0758, 0.8258, 0.6904], ["C", "2i", 0.1502, 0.7047, 0.0013], ["C", "2i", 0.1571, 0.0793, 0.7696], ["C", "2i", 0.2648, 0.0824, 0.5398], ["C", "2i", 0.2983, 0.269, 0.1568], ["C", "2i", 0.3842, 0.049, 0.1409], ["C", "2i", 0.4082, 0.5038, 0.5322], ["C", "2i", 0.4259, 0.544, 0.6924], ["C", "2i", 0.4711, 0.0845, 0.5362], ["O", "2i", 0.0166, 0.5697, 0.3121], ["N", "2i", 0.0741, 0.8013, 0.9826], ["N", "2i", 0.0859, 0.9673, 0.8111], ["N", "2i", 0.1348, 0.8454, 0.5775], ["N", "2i", 0.1866, 0.0072, 0.6296], ["N", "2i", 0.2429, 0.1098, 0.1005], ["N", "2i", 0.4638, 0.2999, 0.2257], ["N", "2i", 0.4795, 0.8391, 0.7824], ["H", "2i", -0.0652, 0.4251, 0.7733], ["H", "2i", 0.0274, 0.7082, 0.6868], ["H", "2i", 0.0756, 0.6679, 0.3928], ["H", "2i", 0.1849, 0.2088, 0.8353], ["H", "2i", 0.1962, 0.0146, 0.4312], ["H", "2i", 0.2272, 0.2052, 0.5834], ["H", "2i", 0.2222, 0.3603, 0.1503], ["H", "2i", 0.2922, 0.5471, 0.735], ["H", "2i", 0.3211, 0.387, 0.4775], ["H", "2i", 0.3347, 0.5932, 0.5153], ["H", "2i", 0.3877, 0.922, 0.1128], ["H", "2i", 0.4636, 0.8509, 0.3533], ["H", "2i", 0.4832, 0.8446, 0.5232], ["H", "2i", 0.4948, 0.455, 0.7133], ["Se", "2i", 0.2889, 0.5745, 0.0357]], "relaxed_in": "r²SCAN+rVV10", "starting_structure": "a measured one from the Crystallography Open Database"}, "values": {"static_permittivity": null, "electronic_permittivity": 3.07, "ionic_permittivity": null, "refractive_index": 1.75, "principal_refractive_indices": [1.683, 1.696, 1.87], "birefringence": 0.186, "reflectance_below_the_gap": 0.075, "electronic_polarisability_Å3_per_formula_unit": 60.5, "static_permittivity_tensor": null, "electronic_permittivity_tensor": [[2.97, -0.24, 0.05], [-0.24, 3.38, -0.05], [0.05, -0.05, 2.86]], "born_charges_e": [{"site": "Fe", "mean": -0.26, "tensor": [[0.27, 1.06, 0.52], [0.04, -1.42, -0.6], [0.07, 0.09, 0.36]]}, {"site": "C1", "mean": 0.27, "tensor": [[0.09, -0.07, 0], [-0.09, 0.25, 0.14], [-0.07, 0.11, 0.46]]}, {"site": "C2", "mean": 0.51, "tensor": [[0.62, -0.87, 0.42], [-1.1, 0.98, -0.47], [0.36, -0.36, -0.05]]}, {"site": "C3", "mean": 0.35, "tensor": [[0.21, 0.08, -0.31], [0.15, 0.26, -0.41], [-0.24, -0.24, 0.59]]}, {"site": "C4", "mean": 0.49, "tensor": [[0.44, 0.36, -0.12], [0.13, 0.55, -0.31], [-0.11, -0.4, 0.48]]}, {"site": "C5", "mean": 0.33, "tensor": [[0.44, 0.26, 0.27], [0.28, 0.28, 0.34], [0.36, 0.22, 0.28]]}, {"site": "C6", "mean": 0.22, "tensor": [[0.45, -0.27, 0.12], [-0.14, 0.11, 0.03], [0.14, -0.05, 0.11]]}, {"site": "C7", "mean": 0.04, "tensor": [[0.04, -0.06, -0.01], [-0.02, 0.08, 0.03], [-0.06, 0.04, -0.01]]}, {"site": "C8", "mean": 0.41, "tensor": [[0.21, 0.23, 0.18], [0.07, 0.54, 0.19], [0.19, 0.29, 0.48]]}, {"site": "C9", "mean": 0.01, "tensor": [[0, -0.1, -0.02], [-0.02, -0.03, 0.03], [-0.02, 0.11, 0.05]]}, {"site": "O", "mean": -1.1, "tensor": [[-0.96, 0.03, 0.08], [-0.04, -0.95, -0.05], [0.03, -0.18, -1.4]]}, {"site": "N1", "mean": -0.42, "tensor": [[-0.78, 0.11, -0.44], [0.57, -0.16, 0.57], [-0.21, 0.13, -0.3]]}, {"site": "N2", "mean": -0.19, "tensor": [[-0.11, -0.12, -0.06], [-0.04, -0.42, -0.16], [0.02, 0.02, -0.03]]}, {"site": "N3", "mean": -0.59, "tensor": [[-0.36, 0.14, 0.18], [0.02, -0.27, 0.01], [0.04, -0.29, -1.13]]}, {"site": "N4", "mean": -0.43, "tensor": [[-0.32, -0.22, 0.26], [-0.14, -0.35, 0.38], [0.2, 0.46, -0.61]]}, {"site": "N5", "mean": -0.26, "tensor": [[-0.18, -0.1, -0.07], [0.13, -0.4, -0.05], [-0.02, -0.19, -0.19]]}, {"site": "N6", "mean": -0.36, "tensor": [[-0.37, -0.31, -0.2], [-0.31, -0.29, -0.2], [-0.25, -0.22, -0.42]]}, {"site": "N7", "mean": -0.5, "tensor": [[-0.77, 0.11, -0.24], [-0.03, -0.24, -0.03], [-0.3, 0.11, -0.48]]}, {"site": "H1", "mean": 0.46, "tensor": [[0.44, 0.05, -0.18], [0.2, 0.35, -0.19], [-0.19, -0.1, 0.61]]}, {"site": "H2", "mean": 0.21, "tensor": [[0.23, -0.01, 0.04], [0, 0.26, -0.02], [0.02, -0.02, 0.14]]}, {"site": "H3", "mean": 0.59, "tensor": [[0.32, -0.05, 0.09], [-0.05, 0.39, 0.28], [0.12, 0.39, 1.05]]}, {"site": "H4", "mean": 0.26, "tensor": [[0.25, -0.05, -0.01], [-0.01, 0.32, 0.13], [0.04, 0.1, 0.2]]}, {"site": "H5", "mean": -0.01, "tensor": [[0.04, -0.11, -0.04], [-0.04, 0.03, 0.05], [-0.03, -0.03, -0.11]]}, {"site": "H6", "mean": 0.04, "tensor": [[0.04, -0.01, 0.08], [0.04, 0.01, -0.01], [0.1, 0.06, 0.06]]}, {"site": "H7", "mean": 0.29, "tensor": [[0.23, -0.06, -0.01], [-0.06, 0.42, -0.12], [-0.02, -0.09, 0.23]]}, {"site": "H8", "mean": 0.07, "tensor": [[0.14, 0.05, -0.01], [0.02, 0.07, -0.04], [0.02, -0.09, 0.01]]}, {"site": "H9", "mean": -0.03, "tensor": [[0, -0.12, -0.09], [-0.11, -0.09, -0.14], [-0.03, -0.11, -0.01]]}, {"site": "H10", "mean": 0.02, "tensor": [[0.04, 0.08, 0.01], [0.06, -0.03, 0.06], [0.03, 0.09, 0.04]]}, {"site": "H11", "mean": 0.18, "tensor": [[0.12, 0.1, -0.01], [0.07, 0.26, 0.03], [-0.02, 0.05, 0.16]]}, {"site": "H12", "mean": 0.0, "tensor": [[-0.02, 0.06, -0.03], [0.01, 0.08, -0.03], [-0.03, 0, -0.06]]}, {"site": "H13", "mean": 0.03, "tensor": [[0.03, -0.01, 0.04], [-0.06, -0.06, 0.05], [0.04, 0.04, 0.1]]}, {"site": "H14", "mean": 0.03, "tensor": [[0.05, -0.01, -0.04], [0.07, -0.02, -0.01], [-0.07, -0.02, 0.06]]}, {"site": "Se", "mean": -0.8, "tensor": [[-0.68, 0.35, -0.15], [0.44, -1.21, 0.22], [-0.1, 0.11, -0.51]]}], "infrared_active_frequencies_cm-1": [25, 47, 52, 62, 73, 84, 90, 104, 129, 146, 156, 171, 182, 184, 196, 237, 245, 250, 260, 274, 287, 364, 372, 379, 399, 420, 441, 448, 464, 470, 472, 532, 640, 663, 667, 669, 675, 681, 697, 702, 796, 810, 849, 862, 891, 920, 933, 943, 1007, 1009, 1011, 1014, 1040, 1046, 1138, 1146, 1156, 1165, 1223, 1228, 1237, 1244, 1302, 1315, 1317, 1326, 1347, 1350, 1364, 1383, 1390, 1392, 1462, 1469, 1477, 1480, 1491, 1499, 1548, 1553, 1648, 2143, 3001, 3022, 3037, 3042, 3070, 3072, 3096, 3118, 3209, 3213, 3250, 3258, 3526, 3640], "permittivity_that_each_adds": null, "other_optical_frequencies_cm-1": [42, 58, 65, 69, 78, 100, 113, 125, 130, 150, 159, 165, 179, 185, 198, 204, 226, 254, 263, 280, 296, 312, 387, 396, 428, 434, 446, 532, 540, 551, 647, 659, 664, 668, 682, 685, 697, 706, 829, 839, 849, 860, 887, 919, 992, 998, 1007, 1020, 1033, 1042, 1090, 1093, 1103, 1110, 1139, 1152, 1223, 1224, 1240, 1240, 1309, 1314, 1316, 1326, 1330, 1348, 1368, 1380, 1383, 1388, 1400, 1411, 1460, 1461, 1468, 1483, 1489, 1497, 1549, 1557, 1646, 2141, 2986, 3011, 3036, 3039, 3051, 3054, 3095, 3118, 3208, 3213, 3251, 3258, 3524, 3642], "highest_polar_longitudinal_frequency_cm-1": 3648}, "ground_state": {"method": "r²SCAN+rVV10", "program": "dft", "energy_above_hull_meV_per_atom": 198, "magnetic_order": "none"}, "notes_on_the_results": {"notes": ["Light that passes straight through the layers has indices of 1.686 and 1.697, which differ by 0.012.", "The static permittivity is too unsure to count as a result. A polar vibration, at 25 cm⁻¹, is too near zero to tell whether the crystal would distort, since for such a vibration a real frequency under 53 cm⁻¹ can't be told from an imaginary one. As calculated, the static permittivity would be principal values of 3.46, 4.02 and 4.73, with a mean of 4.07. The polar vibrations' mean frequency, weighted by what each adds and taken over inverse squares, is only roughly 49 cm⁻¹.", "The lowest optical vibration's kinetic energy is 43% C, 30% N, 14% Se and 12% H, and the highest one's 93% H.", "The structure's symmetry forbids piezoelectricity.", "The remaining notes are on the crystal's structure and ground state.", "Its volume ends 10% smaller than in the measured structure from which it began. The calculation leaves out thermal and zero-point expansion.", "An atom of Fe has a shortest bond of 1.89 Å, against 2.14 in the starting structure. So it may have ended in a lower spin state than the real crystal's, and then the structure, moments and gap aren't the real one's."]}, "run_times": {"this_property": ["r²SCAN+rVV10 finite-difference Γ-point phonons with their ground state (65 atoms, 36 k-points): 49 min on 16 vCPUs (AMD EPYC).", "r²SCAN DFPT permittivity and Born charges with their ground state (65 atoms, 36 k-points, further k-points of its own for the field's response): 71 s on 16 vCPUs (AMD EPYC).", "Together these used 13 vCPU-hours."]}}